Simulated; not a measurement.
{"formula": "Pb2AuI7", "space_group": "P-1", "property": "electric field gradients and quadrupole couplings", "method": {"name": "r²SCAN+rVV10", "program": "dft", "known_error": "These runs use's own PAW data, which differ from the ground state's."}, "notes": ["The gradients are for atoms at rest. Vzz is the tensor's principal value of largest size. A coupling is the size of eQVzz/h, for the isotope's tabulated quadrupole moment Q (Stone, IAEA, INDC(NDS)-0833, 2021). A site's number counts its element's sites in the structure's order.", "Spin–orbit coupling is left out, which can move the gradients at and beside Pb, Au and I. In our tests it moved some heavy elements' by next to nothing, and Bi's in Bi₂Se₃ by over half.", "We haven't compared a gradient at Pb with measurement, so the known error doesn't cover it.", "The remaining notes are on the crystal's structure and ground state.", "With spin–orbit coupling a gap in r²SCAN+rVV10 is usually too narrow, so it needn't be nearer the real one than the gap without."], "caution": "The crystal's structure or ground state is in some doubt; see the notes after the results.", "structure": {"cell": {"a": 4.53, "b": 7.454, "c": 12.251, "alpha": 76.01, "beta": 84.22, "gamma": 73.19}, "sites": [["Pb", "2i", 0.3413, 0.2267, 0.6415], ["Au", "1a", 0, 0, 0], ["I", "1b", 0, 0, 0.5], ["I", "2i", 0.0197, 0.8997, 0.8045], ["I", "2i", 0.2367, 0.2904, 0.9049], ["I", "2i", 0.3007, 0.4634, 0.3629]], "relaxed_in": "r²SCAN+rVV10", "starting_structure": "a calculated one from the Open Quantum Materials Database"}, "values": {"sites": {"Pb": {"Vzz_1e21_V_per_m2": 8.58, "asymmetry": 0.5}, "Au": {"Vzz_1e21_V_per_m2": 3.98, "asymmetry": 0.5, "Vzz_axis": "at 89° to its shortest bond (to I)", "isotope": "197Au", "quadrupole_coupling_size_MHz": 52.6, "highest_NQR_line_MHz": 27.4}, "I1": {"Vzz_1e21_V_per_m2": -20.2, "asymmetry": 0.78, "isotope": "127I", "quadrupole_coupling_size_MHz": 336, "highest_NQR_line_MHz": 92.2}, "I2": {"Vzz_1e21_V_per_m2": 75.8, "asymmetry": 0.11, "isotope": "127I", "quadrupole_coupling_size_MHz": 1260, "highest_NQR_line_MHz": 377}, "I3": {"Vzz_1e21_V_per_m2": 78.1, "asymmetry": 0.29, "isotope": "127I", "quadrupole_coupling_size_MHz": 1299, "highest_NQR_line_MHz": 384}, "I4": {"Vzz_1e21_V_per_m2": -17.8, "asymmetry": 0.26, "isotope": "127I", "quadrupole_coupling_size_MHz": 296, "highest_NQR_line_MHz": 87.6}}}, "ground_state": {"method": "r²SCAN+rVV10", "program": "dft", "energy_above_hull_meV_per_atom": 0, "magnetic_order": "none"}, "notes_on_the_results": {"notes": ["By Löwdin's projections in the DFT code, Au's d orbitals hold 9.52 electrons, and dxy + dx²−y² − (dxz + dyz)/2 − dz² is −0.39, with z along the axis of Vzz. These counts move charge from anions to cations, so they compare only between sites with like neighbours, and to about 0.03 electron. A positive imbalance makes Vzz more positive, but uneven p orbitals, which aren't counted, often outweigh it.", "The gradient at Au is less sure than the known error says. Those of linear gold(I) were 11 to 38% too small, and those of square-planar gold(III) up to 1.9 mm/s off, most of all where the measured one is near zero.", "The remaining notes are on the crystal's structure and ground state.", "In our tests on compounds of Rh, Ir, Pd, Pt or Au with oxygen or a halogen, so narrow a gap in r²SCAN+rVV10 was typically 45 to 65% narrower than HSE06's, which may itself be too wide."]}, "run_times": {"this_property": ["r²SCAN+rVV10 single point with electric field gradients (10 atoms, 120 k-points): 37 s on 4 vCPUs (Intel Xeon).", "r²SCAN+rVV10 single point (10 atoms, 120 k-points): 21 s on 16 vCPUs (AMD EPYC).", "Together these used 8.1 vCPU-minutes."]}}